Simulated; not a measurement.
{"material": "amorphous Ti₈₅Bi₁₀W₅ oxide", "nominal_atomic_percent": {"Bi": 3.33, "O": 66.67, "Ti": 28.33, "W": 1.67}, "how_its_cells_were_made": "The learned potential PET-MAD-S 1.6 cooled 6 melts of about 100 atoms (starting temperature 2800 to 3400 K) at 61 to 75 K/ps, with its pressure corrected to DFT's, to 45% of their starting temperature, and then to 300 K in a few ps. VASP, in r²SCAN+rVV10 without spin, then relaxed each glass's atoms and volume at 0 K. Springs kept the hot anions from pairing. So fast a quench leaves more disorder than a real glass has, and the composition may really crystallise or unmix.", "cells": 5, "density": {"method": "The volume that VASP's r²SCAN+rVV10 gave after the learned potential's quench.", "known_error": "It was 4% from the measured density (root mean square) in 45 oxide glasses and dense films.", "g_per_cm3": 4.83}, "thermal_conductivity": {"method": "Calculated by the harmonic theory of Allen and Feldman, in r²SCAN+rVV10 without spin, by our plane-wave PAW DFT code. That relaxed each cell's atoms again at its volume, to 0.003 eV/Å, and found its force constants by perturbation theory, at 500 eV and Γ. They were interpolated to 4×4×4 wavevectors, with the long-ranged forces of the Born charges. A mode's diffusivity sums its couplings to the others by the heat flux, and we gave that sum's delta function a Gaussian's standard deviation of 1.1 to 1.2 meV, which is four spacings of the lower half of the modes. The modes have Bose–Einstein statistics, and the structure is frozen at every temperature. Anharmonicity, the long free paths of sound waves, any electrons' heat and a film's interfaces are left out.", "known_error": "It usually reads low, and it failed its check on films. For about 55 bulk oxide glasses at room temperature, it gave a median 0.8 of the measured value, and 0.65 to 1.1 for eight in ten. About a quarter of those were measured as diffusivities, which we multiplied by our own heat capacities. For 19 oxide and nitride films the median was 0.8 too, but that range was 0.5 to 1.6, and it predicted the changes between one laboratory's films no better than assuming none. In–Zn and In–Ga–Zn oxides read 0.45 to 0.75, and no oxide of Hf or Zr could be checked. Other temperatures are nearly unchecked, and the cold values can be much lower still, as Si₃N₄'s was at 100 K.", "numerical_tests": "In tests on three to fourteen oxide cells each, other k-points, a higher cutoff or HSE06 moved the value at 300 K by under 2%. Twice the atoms moved Al₂O₃'s by 2%, and SiO₂'s by −1 ± 8%. VASP's force constants, with our own sum, agreed within 3% in two cells.", "cautions": ["Some of these results are doubtful; see the notes after them."], "at_300_k_w_per_m_k": 1.06, "its_standard_error_over_the_cells": 0.03, "by_cell_at_300_k_w_per_m_k": {"1": 1.04, "2": 0.963, "3": 1.08, "4": 1.09, "5": 1.14}, "thermal_diffusivity_at_300_k_mm2_per_s": 0.41, "by_temperature_w_per_m_k": {"100 K": 0.458, "150 K": 0.688, "200 K": 0.856, "250 K": 0.977, "300 K": 1.06, "400 K": 1.17, "500 K": 1.23, "600 K": 1.27}, "notes_on_the_results": {"cautions": ["In cell 1, some interpolated modes away from Γ are imaginary, and are left out."]}}, "minimum_thermal_conductivity": {"method": "Cahill and Pohl's formula, for comparison, with the speeds of sound from Voigt's averages of VASP's r²SCAN+rVV10 elastic constants. For those a learned potential proposed how the ions follow a strain.", "known_error": "For about 75 oxides and nitrides, the value at 300 K was a median 1.0 times the measured one, and 0.7 to 1.6 for eight in ten. Such cells' Young's moduli average about a fifth under the measured ones, so the speeds are probably a tenth low.", "longitudinal_and_transverse_speeds_km_per_s": [5.55, 3.02], "at_300_k_w_per_m_k": 1.1, "at_high_temperature_w_per_m_k": 1.2}, "thermodynamics": {"method": "Our harmonic sums over the same r²SCAN+rVV10 modes of our DFT code, at constant volume.", "known_error": "They weren't checked against measurements. They leave out anharmonicity, expansion, the glass transition and the configurational entropy.", "heat_capacity_j_per_g_k": {"100 K": 0.2, "150 K": 0.319, "200 K": 0.413, "250 K": 0.485, "300 K": 0.537, "400 K": 0.605, "500 K": 0.644, "600 K": 0.668}, "vibrational_entropy_at_300_k_j_per_k_and_mole_of_atoms": 18.0, "zero_point_energy_mev_per_atom": 72.7}, "vibrations": {"method": "Our sums over the same harmonic r²SCAN+rVV10 modes and Allen–Feldman diffusivities of our DFT code, with the cells pooled. A participation ratio is 1 where all atoms share a mode's energy equally.", "known_error": "They weren't checked against measurements. In four cells of various glasses, VASP's wavenumbers agreed within about 5 cm⁻¹ (root mean square). So small a cell describes the lowest band poorly, and overstates a localised mode's participation ratio.", "columns": ["per cent of the modes", "their mean diffusivity in mm²/s", "per cent of the conductivity at 300 K", "their mean participation ratio at Γ", "per cent of the infrared intensity at Γ, by the Born charges of every cell"], "by_wavenumber_per_cm": {"0 to 50": [1.3, 0.896, 4.0, 0.08, 0.1], "50 to 100": [5.6, 0.465, 8.5, 0.15, 1.2], "100 to 150": [6.8, 0.485, 10.6, 0.4, 1.9], "150 to 200": [8.1, 0.472, 11.9, 0.45, 4.2], "200 to 250": [8.9, 0.457, 12.3, 0.46, 7.8], "250 to 300": [8.9, 0.44, 11.3, 0.47, 9.2], "300 to 350": [8.5, 0.419, 9.6, 0.47, 11.7], "350 to 400": [7.8, 0.391, 7.8, 0.46, 10.4], "400 to 450": [7.4, 0.347, 6.0, 0.42, 9.8], "450 to 500": [7.1, 0.319, 5.0, 0.4, 9.3], "500 to 550": [6.3, 0.294, 3.7, 0.37, 9.3], "550 to 600": [5.4, 0.285, 2.8, 0.36, 7.6], "600 to 650": [4.3, 0.27, 1.9, 0.34, 5.5], "650 to 700": [2.9, 0.27, 1.2, 0.3, 3.0], "700 to 750": [2.6, 0.312, 1.1, 0.29, 2.8], "750 to 800": [2.7, 0.337, 1.1, 0.26, 2.4], "800 to 850": [2.5, 0.31, 0.8, 0.25, 1.7], "850 to 900": [1.9, 0.259, 0.4, 0.15, 1.2], "900 to 950": [0.7, 0.129, 0.1, 0.06, 0.4], "950 to 1000": [0.4, 0.018, 0.0, 0.03, 0.3]}}, "dielectric_response": {"method": "Perturbation theory in r²SCAN+rVV10 by our DFT code, on a shifted 2×2×2 mesh, with the ions' part from the harmonic modes at Γ. One soft mode can dominate that part in a cell, so these are medians over every cell.", "known_error": "These weren't themselves checked against measurements. In 356 oxide cells both constants were a median 2% above those of a method in VASP, whose static constant erred by about 25% against measured oxides. That one was 1.6 to 1.8 times too high for five of nine films with much La or Zr, and only 0.4 to 0.6 of the four highest measured constants, those of Nb₂O₅, SrTa₂O₆, LaLuO₃ and a bismuth borate.", "electronic_dielectric_constant": 5.68, "static_dielectric_constant": 33.5, "mean_born_charges_e": {"Bi": 4.83, "O": -2.7, "Ti": 5.35, "W": 7.11}}, "notes_on_the_results": {"remarks": ["One melt gave no relaxation. The relaxation stalled."]}, "run_times": ["r²SCAN+rVV10 relaxation, perturbation theory with a field and Allen–Feldman sums in our DFT code, 5 runs (97 to 102 atoms): 585 to 646 s each on 16 vCPUs (AMD EPYC)."]}